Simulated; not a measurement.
{"formula": "Rh2VSn", "space_group": "I4/mmm", "property": "magnetic moments under pressure", "method": {"name": "r²SCAN, from cells of slightly less and more volume with the shape and atoms relaxed, at 0 K", "program": "dft", "known_error": "In our tests of r²SCAN on three strongly magnetic metals, the net moment's fall with pressure was within 12% of the measured one in two of them, but three times too small in YFe₂, and in 29 crystals whose d ln m/d ln V was 1 or more, another meta-GGA found no magnetic order in half, and typically differed by a factor of two in the rest."}, "notes": ["The values leave out spin–orbit coupling.", "The remaining notes are on the crystal's structure and ground state.", "r²SCAN can give a metal moments that are too large, or that the real one lacks, and can choose the wrong order."], "caution": "The crystal's structure or ground state is in some doubt; see the notes after the results.", "structure": {"cell": {"a": 4.121, "c": 7.176}, "sites": [["Rh", "4d", 0, 0.5, 0.25], ["V", "2a", 0, 0, 0], ["Sn", "2b", 0, 0, 0.5]], "relaxed_in": "r²SCAN", "starting_structure": "a measured one from the Crystallography Open Database"}, "values": {"log_moment_slope_with_log_volume": 1.42, "hydrostatic_bulk_modulus_GPa": 190}, "ground_state": {"method": "r²SCAN", "program": "dft", "energy_above_hull_meV_per_atom": 0, "magnetic_order": "antiferromagnetic"}, "notes_on_the_results": {"notes": ["With 2% less and more volume (steps of 0.02 in ln V), and the shape and atoms relaxed, in the same magnetic order, the pressure changes by +3.97 and −3.61 GPa, which is a bulk modulus of 190 GPa. Each 1% of volume changes a by 0.43% and c by 0.14%.", "The integral of the spin density's size, which is 0.57 μB per atom, changes by −3.04% when squeezed and by +2.66% when stretched, so d ln m/d ln V is 1.42.", "The remaining notes are on the crystal's structure and ground state.", "Learned potentials relaxed some other structures of this formula and put them higher, and DFT didn't calculate them, so one may still be lower."]}, "run_times": {"this_property": ["r²SCAN relaxation in a fixed cell, 5 runs (16 atoms, 392 k-points, spin-polarised, 1 step): 18 to 26 s each on 16 vCPUs (AMD EPYC), summing to 1.7 min."]}}